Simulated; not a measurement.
{"material": "amorphous Al₀.₉Mg₀.₁O₁.₄₅ on InP", "family": "amorphous insulators on silicon, germanium and other cubic channels", "design": {"channel": "InP", "host": "Al", "guest": "Mg", "share": 0.1, "nitrogen": 0}, "what": "one periodic stack of amorphous Al₀.₉Mg₀.₁O₁.₄₅ and InP(001), with two interfaces", "formula": "Al64In48Mg7O115P40", "method": "A stack is periodic, with two abrupt interfaces on InP(001), and has no native oxide, interlayer, hydrogen or fixed charge. Both of the channel's faces end in In. The insulator has just enough extra anions to take the electrons of the faces' cut bonds. The insulator was melted and quenched between the faces by the learned potential PET-MAD, with every mass set to 25 u, under restraints that keep the channel whole, its back bonds free of anions, the anions apart and the film unpolarised. Then r²SCAN relaxed it for up to about eight steps at one k-point, with the channel's inner planes held, and lined up the two sides by the potentials at their atoms. The insulator's edges are medians over 6 cells of the glass alone, which PET-MAD quenched and r²SCAN relaxed. They are from PBE0 with 1/ε∞ of exact exchange, in one snapshot of PET-MAD's zero-point and 300 K vibrations. The channel's edges are HSE06's at r²SCAN's lattice, with the valence edge raised as spin–orbit coupling raises r²SCAN's. The code is our DFT code, but for the channel's lattice and spin–orbit shift and the glass's ε∞, which are VASP's.", "check_against_measurements": {"summary": "This method failed its check, against internal photoemission from one group on 12 channels and photoemission from seven groups on silicon. Between channels, a change in the insulator's conduction edge over the channel's valence edge was 0.68 eV off (root mean square), where 0.5 was allowed and predicting no change gives 0.70. A change of insulator was 0.69 eV off for electrons, against 0.64, and 0.87 for holes, against 0.92. Without silica, both were about twice as far off as predicting no change. Against internal photoemission, the conduction edges of insulators other than silica lay 0.5 eV too low on silicon, on average, and 0.5 eV too high on germanium. Barriers for holes were 0.7 eV too high on average, and Al₂O₃'s and HfO₂'s on silicon 0.9 to 2.3 eV too high. Nine of the alloy channels weren't compared, SiGe among them. The channel's gap, which the barrier for electrons subtracts, is unchecked, as are the density, the permittivity and the bonds.", "properties": {}}, "caveats": ["The potential feels no long-range field, and it sets where the ions near the interface end up, and so the interface's dipole. Melting eight pairs again in r²SCAN moved their mean barriers by up to 0.7 eV, and the standard errors leave that out.", "A stack has a gap if r²SCAN gives it over 0.3 eV at its one k-point. The others are averaged in, and the mean is unsound if they are the majority.", "By our own rule, a cell is partly crystallised if its cations' strongest Bragg peak is over half a perfect crystal's. Glassy ones have 0.15 to 0.4 of it, and some lie between.", "The hybrid's gaps of these glasses can miss those of real films by about 2 eV either way. Silica's is 9.9 eV against a measured 8.9 (Afanas'ev and Stesmans, 2000)."], "against_photoemission": "This very pair wasn't compared. In the check's Al₂O₃ on InP, the insulator's conduction edge over the channel's valence edge is within 0.1 eV of one group's measured value, and the barrier for holes is 1.08 eV above what follows from that group's gap of the insulator. This design may miss by another amount.", "this_stack": {"electron_barrier_ev": 2.595, "hole_barrier_ev": 3.159, "r2scan_gap_at_one_k_point_ev": 1.643}, "mean_of_all_stacks": {"electron_barrier_ev": 2.749, "hole_barrier_ev": 3.005, "percent_with_a_gap": 90.0}, "partly_crystallised": false, "strongest_bragg_peak_of_the_cations": 0.23, "mean_atom_of_the_channel_faces": {"bonds_to_insulator_anions": 2.375, "bonds_to_insulator_cations": 0.625, "bonds_along_the_face": 0.0, "share_with_under_four_bonds": 0.062}, "largest_force_left_ev_angstrom": 0.066, "quench_ps": 13.8, "structure_from_learned_potential": {"lattice_angstrom": [[11.81, 0.0, 0.0], [0.0, 11.81, 0.0], [0.0, 0.0, 32.635]], "sites_fractional": [["In", 0.9999, 0.0025, 0.4481], ["In", 0.2592, 0.2564, 0.4411], ["In", 0.0165, 0.5253, 0.4517], ["In", 0.2421, 0.7511, 0.4397], ["In", 0.476, 0.9953, 0.4483], ["In", 0.7697, 0.3107, 0.4692], ["In", 0.4888, 0.4976, 0.4613], ["In", 0.7337, 0.763, 0.4595], ["P", 0.124, 0.3876, 0.406], ["P", 0.3806, 0.1281, 0.3991], ["P", 0.1178, 0.8817, 0.4009], ["P", 0.3806, 0.6175, 0.4074], ["P", 0.6293, 0.3866, 0.4132], ["P", 0.8668, 0.1466, 0.4157], ["P", 0.6202, 0.8804, 0.4085], ["P", 0.8681, 0.6374, 0.4115], ["In", 0.9971, 0.2517, 0.3644], ["In", 0.2507, 0.0017, 0.3592], ["In", 0.9926, 0.7476, 0.3615], ["In", 0.2531, 0.5025, 0.3606], ["In", 0.5135, 0.2597, 0.3623], ["In", 0.7526, 0.0089, 0.3658], ["In", 0.5022, 0.7507, 0.3626], ["In", 0.7537, 0.5051, 0.3644], ["P", 0.125, 0.125, 0.3166], ["P", 0.375, 0.375, 0.3166], ["P", 0.125, 0.625, 0.3166], ["P", 0.375, 0.875, 0.3166], ["P", 0.625, 0.125, 0.3166], ["P", 0.875, 0.375, 0.3166], ["P", 0.625, 0.625, 0.3166], ["P", 0.875, 0.875, 0.3166], ["In", 0.0, 0.0, 0.2714], ["In", 0.25, 0.25, 0.2714], ["In", 0.0, 0.5, 0.2714], ["In", 0.25, 0.75, 0.2714], ["In", 0.5, 0.0, 0.2714], ["In", 0.75, 0.25, 0.2714], ["In", 0.5, 0.5, 0.2714], ["In", 0.75, 0.75, 0.2714], ["P", 0.125, 0.375, 0.2262], ["P", 0.375, 0.125, 0.2262], ["P", 0.125, 0.875, 0.2262], ["P", 0.375, 0.625, 0.2262], ["P", 0.625, 0.375, 0.2262], ["P", 0.875, 0.125, 0.2262], ["P", 0.625, 0.875, 0.2262], ["P", 0.875, 0.625, 0.2262], ["In", 0.0, 0.25, 0.1809], ["In", 0.25, 0.0, 0.1809], ["In", 0.0, 0.75, 0.1809], ["In", 0.25, 0.5, 0.1809], ["In", 0.5, 0.25, 0.1809], ["In", 0.75, 0.0, 0.1809], ["In", 0.5, 0.75, 0.1809], ["In", 0.75, 0.5, 0.1809], ["P", 0.125, 0.125, 0.1357], ["P", 0.375, 0.375, 0.1357], ["P", 0.125, 0.625, 0.1357], ["P", 0.375, 0.875, 0.1357], ["P", 0.625, 0.125, 0.1357], ["P", 0.875, 0.375, 0.1357], ["P", 0.625, 0.625, 0.1357], ["P", 0.875, 0.875, 0.1357], ["In", 0.0063, 0.9955, 0.0931], ["In", 0.2491, 0.2518, 0.0912], ["In", 0.9978, 0.5055, 0.0912], ["In", 0.2553, 0.747, 0.0889], ["In", 0.5, 0.9948, 0.0894], ["In", 0.7435, 0.2613, 0.0925], ["In", 0.5014, 0.5022, 0.0907], ["In", 0.7447, 0.7529, 0.0911], ["P", 0.133, 0.393, 0.0449], ["P", 0.3649, 0.1185, 0.0474], ["P", 0.1358, 0.8846, 0.046], ["P", 0.3762, 0.613, 0.0423], ["P", 0.6426, 0.3985, 0.0432], ["P", 0.8721, 0.1279, 0.0546], ["P", 0.6271, 0.8732, 0.0431], ["P", 0.8729, 0.6296, 0.0467], ["In", 0.0148, 0.2374, 0.0185], ["In", 0.2347, 0.0171, 0.9919], ["In", 0.9765, 0.7845, 0.01], ["In", 0.268, 0.4748, 0.9888], ["In", 0.5186, 0.2433, 0.0197], ["In", 0.762, 0.0143, 0.0037], ["In", 0.5248, 0.7217, 0.001], ["In", 0.7665, 0.5276, 0.9899], ["Al", 0.5073, 0.9714, 0.6206], ["Al", 0.8594, 0.9344, 0.9239], ["O", 0.4522, 0.7225, 0.941], ["O", 0.3233, 0.6921, 0.7917], ["Al", 0.5412, 0.4535, 0.6385], ["O", 0.8259, 0.5577, 0.7975], ["O", 0.3667, 0.0008, 0.601], ["O", 0.5948, 0.9414, 0.7392], ["Al", 0.5052, 0.2145, 0.7133], ["Al", 0.7538, 0.1186, 0.8955], ["O", 0.8238, 0.3213, 0.5491], ["O", 0.7525, 0.5308, 0.7195], ["O", 0.4729, 0.8361, 0.6437], ["O", 0.2709, 0.0209, 0.5298], ["O", 0.0028, 0.3807, 0.5859], ["O", 0.8213, 0.0563, 0.548], ["O", 0.591, 0.4305, 0.6909], ["O", 0.4873, 0.9676, 0.9471], ["Al", 0.4184, 0.0639, 0.551], ["Al", 0.24, 0.241, 0.5747], ["O", 0.5651, 0.0022, 0.84], ["O", 0.9424, 0.2069, 0.6327], ["O", 0.2425, 0.7367, 0.6529], ["Al", 0.1527, 0.6538, 0.5293], ["Al", 0.9899, 0.9608, 0.6378], ["Al", 0.9241, 0.447, 0.5411], ["Al", 0.7411, 0.4261, 0.6809], ["O", 0.2551, 0.6058, 0.5682], ["O", 0.8997, 0.7091, 0.7199], ["Al", 0.2994, 0.1915, 0.7457], ["Al", 0.17, 0.2103, 0.9341], ["O", 0.5815, 0.7102, 0.5686], ["O", 0.8046, 0.2905, 0.687], ["Mg", 0.4744, 0.3961, 0.8346], ["Al", 0.8551, 0.5333, 0.8872], ["O", 0.2695, 0.0941, 0.932], ["O", 0.6044, 0.1415, 0.9009], ["Al", 0.0508, 0.2012, 0.6882], ["Al", 0.3029, 0.5787, 0.8254], ["O", 0.1851, 0.1552, 0.7138], ["Al", 0.7028, 0.7053, 0.9163], ["O", 0.7791, 0.9774, 0.8769], ["Al", 0.9032, 0.4127, 0.8007], ["O", 0.1493, 0.5719, 0.8164], ["Al", 0.234, 0.0692, 0.8209], ["O", 0.709, 0.8099, 0.8143], ["Al", 0.8051, 0.2143, 0.734], ["Al", 0.5925, 0.846, 0.5487], ["O", 0.0043, 0.2955, 0.8128], ["O", 0.7158, 0.8355, 0.6797], ["Al", 0.1252, 0.4653, 0.5801], ["O", 0.5419, 0.0966, 0.5843], ["O", 0.3067, 0.9594, 0.7894], ["Mg", 0.2038, 0.8109, 0.7759], ["O", 0.9682, 0.1944, 0.7372], ["O", 0.4562, 0.5161, 0.5313], ["O", 0.0396, 0.0525, 0.6761], ["Mg", 0.9418, 0.1956, 0.5659], ["O", 0.4419, 0.5643, 0.7314], ["O", 0.0628, 0.0527, 0.81], ["O", 0.8748, 0.5752, 0.5653], ["O", 0.6152, 0.6255, 0.4847], ["O", 0.0711, 0.8089, 0.8167], ["O", 0.599, 0.3415, 0.6053], ["Al", 0.8424, 0.7669, 0.672], ["O", 0.7198, 0.1641, 0.6176], ["Al", 0.6787, 0.3535, 0.559], ["Al", 0.3589, 0.4487, 0.7491], ["O", 0.4869, 0.2452, 0.6627], ["O", 0.1488, 0.1345, 0.4627], ["O", 0.3524, 0.4554, 0.8022], ["O", 0.9025, 0.4266, 0.487], ["O", 0.8312, 0.4537, 0.6378], ["Mg", 0.6097, 0.7466, 0.6295], ["O", 0.4259, 0.4696, 0.9491], ["O", 0.9853, 0.9024, 0.8931], ["Al", 0.6737, 0.9744, 0.6943], ["O", 0.2423, 0.8758, 0.947], ["Al", 0.2778, 0.9662, 0.9045], ["Al", 0.6202, 0.828, 0.7727], ["Al", 0.5853, 0.594, 0.5363], ["O", 0.6099, 0.3038, 0.5148], ["O", 0.1389, 0.6417, 0.475], ["O", 0.9532, 0.6438, 0.8721], ["O", 0.0319, 0.9961, 0.5131], ["O", 0.2557, 0.6148, 0.9496], ["Al", 0.671, 0.9054, 0.8539], ["Al", 0.0546, 0.936, 0.8455], ["Al", 0.2347, 0.0322, 0.6215], ["O", 0.8023, 0.067, 0.9434], ["O", 0.911, 0.8378, 0.5574], ["O", 0.6214, 0.1168, 0.9949], ["Al", 0.5726, 0.1966, 0.6237], ["O", 0.2504, 0.3894, 0.5738], ["O", 0.6415, 0.9112, 0.5955], ["O", 0.6396, 0.575, 0.6363], ["Al", 0.0391, 0.7801, 0.7145], ["O", 0.1311, 0.5331, 0.6291], ["O", 0.4642, 0.228, 0.9596], ["Al", 0.5966, 0.5327, 0.7355], ["Al", 0.3873, 0.5952, 0.9228], ["O", 0.6807, 0.5024, 0.5609], ["O", 0.2547, 0.3297, 0.9488], ["O", 0.1063, 0.9627, 0.6042], ["O", 0.83, 0.7798, 0.9217], ["O", 0.4587, 0.9049, 0.5389], ["Al", 0.0535, 0.1833, 0.7835], ["O", 0.2134, 0.1921, 0.7897], ["O", 0.1424, 0.7311, 0.8874], ["O", 0.72, 0.6005, 0.8782], ["Al", 0.7633, 0.559, 0.6045], ["Al", 0.5049, 0.168, 0.8583], ["Al", 0.8687, 0.5822, 0.7472], ["Al", 0.343, 0.831, 0.6689], ["Al", 0.9495, 0.3575, 0.6361], ["O", 0.8734, 0.8872, 0.4693], ["O", 0.3796, 0.5758, 0.8707], ["Al", 0.0765, 0.6794, 0.8435], ["O", 0.5699, 0.2587, 0.8228], ["O", 0.3736, 0.216, 0.5504], ["O", 0.6357, 0.2251, 0.7402], ["O", 0.2081, 0.7961, 0.5269], ["Al", 0.1214, 0.5467, 0.7614], ["O", 0.3565, 0.8693, 0.4656], ["O", 0.0736, 0.2483, 0.8981], ["O", 0.3831, 0.8208, 0.7227], ["O", 0.9802, 0.8304, 0.6661], ["Al", 0.8209, 0.145, 0.6556], ["O", 0.0736, 0.7138, 0.581], ["Al", 0.1845, 0.7396, 0.938], ["Al", 0.9628, 0.2835, 0.8664], ["O", 0.7828, 0.08, 0.7045], ["O", 0.0566, 0.3463, 0.6744], ["Al", 0.4344, 0.9489, 0.7489], ["O", 0.8574, 0.5015, 0.9394], ["O", 0.6602, 0.6542, 0.9658], ["Al", 0.6496, 0.3142, 0.7837], ["O", 0.3928, 0.3067, 0.7366], ["O", 0.3941, 0.3377, 0.4741], ["Mg", 0.7011, 0.6378, 0.8197], ["Al", 0.1859, 0.6648, 0.6135], ["Al", 0.3604, 0.4963, 0.5723], ["Mg", 0.184, 0.4467, 0.6745], ["O", 0.3842, 0.8832, 0.8781], ["O", 0.1104, 0.1476, 0.9799], ["O", 0.1866, 0.9857, 0.8637], ["O", 0.4324, 0.2971, 0.8802], ["O", 0.5946, 0.4544, 0.7831], ["Al", 0.7382, 0.0304, 0.5917], ["O", 0.892, 0.9101, 0.9805], ["O", 0.4804, 0.8487, 0.7917], ["O", 0.2654, 0.9642, 0.6708], ["Al", 0.4258, 0.9483, 0.8309], ["O", 0.12, 0.6816, 0.7405], ["O", 0.3745, 0.0926, 0.8447], ["O", 0.7992, 0.3154, 0.7774], ["Al", 0.4324, 0.7042, 0.7556], ["O", 0.903, 0.4235, 0.8567], ["O", 0.9847, 0.487, 0.7579], ["O", 0.5763, 0.0414, 0.6622], ["O", 0.069, 0.5216, 0.5343], ["O", 0.8486, 0.0015, 0.6302], ["Al", 0.9766, 0.7533, 0.9086], ["O", 0.1146, 0.8972, 0.7341], ["O", 0.8289, 0.6951, 0.6247], ["O", 0.4163, 0.0965, 0.736], ["Al", 0.9232, 0.7084, 0.581], ["Al", 0.3977, 0.3304, 0.9298], ["O", 0.1132, 0.2, 0.5479], ["O", 0.6154, 0.8128, 0.8935], ["Al", 0.3219, 0.8842, 0.517], ["Al", 0.8458, 0.9264, 0.5204], ["O", 0.2198, 0.1779, 0.6222], ["O", 0.593, 0.6838, 0.7591], ["O", 0.219, 0.4677, 0.732], ["Al", 0.4847, 0.8502, 0.9159], ["O", 0.045, 0.7267, 0.9564], ["O", 0.7037, 0.8612, 0.5149], ["Al", 0.5436, 0.1034, 0.9487], ["Mg", 0.0784, 0.8793, 0.5532], ["O", 0.8394, 0.2107, 0.8723], ["Al", 0.1582, 0.0075, 0.7039], ["Al", 0.1462, 0.0923, 0.5132], ["O", 0.4096, 0.4948, 0.6223], ["Al", 0.469, 0.2494, 0.5082], ["O", 0.4819, 0.1017, 0.499]]}, "structure_after_r2scan": {"lattice_angstrom": [[11.81, 0.0, 0.0], [0.0, 11.81, 0.0], [0.0, 0.0, 32.635]], "sites_fractional": [["In", 0.9936, 0.9923, 0.4465], ["In", 0.2555, 0.2456, 0.4399], ["In", 0.0133, 0.5123, 0.4505], ["In", 0.2354, 0.7406, 0.4387], ["In", 0.4734, 0.9823, 0.447], ["In", 0.7654, 0.2973, 0.4686], ["In", 0.4858, 0.4845, 0.4595], ["In", 0.7297, 0.7471, 0.4571], ["P", 0.1232, 0.3793, 0.4048], ["P", 0.3804, 0.1202, 0.3984], ["P", 0.1154, 0.8748, 0.4], ["P", 0.3782, 0.6106, 0.4071], ["P", 0.6288, 0.3785, 0.4124], ["P", 0.8626, 0.1407, 0.4153], ["P", 0.6195, 0.8719, 0.4074], ["P", 0.8675, 0.6281, 0.4107], ["In", 0.9932, 0.2465, 0.3643], ["In", 0.2473, 0.9977, 0.3592], ["In", 0.9888, 0.7426, 0.3612], ["In", 0.2502, 0.4988, 0.3603], ["In", 0.5106, 0.2559, 0.3625], ["In", 0.7495, 0.0046, 0.3658], ["In", 0.4976, 0.746, 0.3625], ["In", 0.7498, 0.4998, 0.3642], ["P", 0.125, 0.125, 0.3166], ["P", 0.375, 0.375, 0.3166], ["P", 0.125, 0.625, 0.3166], ["P", 0.375, 0.875, 0.3166], ["P", 0.625, 0.125, 0.3166], ["P", 0.875, 0.375, 0.3166], ["P", 0.625, 0.625, 0.3166], ["P", 0.875, 0.875, 0.3166], ["In", 0.0, 0.0, 0.2714], ["In", 0.25, 0.25, 0.2714], ["In", 0.0, 0.5, 0.2714], ["In", 0.25, 0.75, 0.2714], ["In", 0.5, 0.0, 0.2714], ["In", 0.75, 0.25, 0.2714], ["In", 0.5, 0.5, 0.2714], ["In", 0.75, 0.75, 0.2714], ["P", 0.125, 0.375, 0.2262], ["P", 0.375, 0.125, 0.2262], ["P", 0.125, 0.875, 0.2262], ["P", 0.375, 0.625, 0.2262], ["P", 0.625, 0.375, 0.2262], ["P", 0.875, 0.125, 0.2262], ["P", 0.625, 0.875, 0.2262], ["P", 0.875, 0.625, 0.2262], ["In", 0.0, 0.25, 0.1809], ["In", 0.25, 0.0, 0.1809], ["In", 0.0, 0.75, 0.1809], ["In", 0.25, 0.5, 0.1809], ["In", 0.5, 0.25, 0.1809], ["In", 0.75, 0.0, 0.1809], ["In", 0.5, 0.75, 0.1809], ["In", 0.75, 0.5, 0.1809], ["P", 0.125, 0.125, 0.1357], ["P", 0.375, 0.375, 0.1357], ["P", 0.125, 0.625, 0.1357], ["P", 0.375, 0.875, 0.1357], ["P", 0.625, 0.125, 0.1357], ["P", 0.875, 0.375, 0.1357], ["P", 0.625, 0.625, 0.1357], ["P", 0.875, 0.875, 0.1357], ["In", 0.0075, 0.9935, 0.0926], ["In", 0.2527, 0.247, 0.0911], ["In", 0.9995, 0.5033, 0.0911], ["In", 0.2577, 0.743, 0.0889], ["In", 0.5025, 0.9911, 0.0887], ["In", 0.7465, 0.2565, 0.092], ["In", 0.5028, 0.4993, 0.0899], ["In", 0.7467, 0.7494, 0.0905], ["P", 0.1315, 0.3838, 0.0445], ["P", 0.3641, 0.1112, 0.0457], ["P", 0.1352, 0.878, 0.0453], ["P", 0.3721, 0.6049, 0.0408], ["P", 0.6411, 0.3886, 0.0417], ["P", 0.8684, 0.1184, 0.0521], ["P", 0.6257, 0.8638, 0.0411], ["P", 0.873, 0.6239, 0.0456], ["In", 0.0153, 0.2268, 0.0177], ["In", 0.2346, 0.0036, 0.9908], ["In", 0.9781, 0.777, 0.0081], ["In", 0.2644, 0.4599, 0.9883], ["In", 0.5206, 0.2307, 0.0165], ["In", 0.7617, 0.9999, 0.0006], ["In", 0.5229, 0.7083, 0.9992], ["In", 0.7667, 0.5133, 0.9903], ["Al", 0.5005, 0.9521, 0.6184], ["Al", 0.8533, 0.91, 0.9203], ["O", 0.4505, 0.7007, 0.9382], ["O", 0.317, 0.6646, 0.788], ["Al", 0.5421, 0.4358, 0.6361], ["O", 0.8325, 0.5354, 0.7959], ["O", 0.3594, 0.9748, 0.5968], ["O", 0.591, 0.9171, 0.7378], ["Al", 0.5016, 0.1907, 0.7127], ["Al", 0.7414, 0.0868, 0.8882], ["O", 0.82, 0.3012, 0.5437], ["O", 0.7552, 0.5087, 0.7174], ["O", 0.466, 0.8149, 0.6402], ["O", 0.271, 0.0053, 0.525], ["O", 0.999, 0.3622, 0.5825], ["O", 0.8175, 0.0345, 0.5461], ["O", 0.5926, 0.4126, 0.6881], ["O", 0.4881, 0.9463, 0.9453], ["Al", 0.4149, 0.0474, 0.5484], ["Al", 0.2382, 0.2242, 0.572], ["O", 0.5724, 0.96, 0.832], ["O", 0.9271, 0.1858, 0.6242], ["O", 0.2362, 0.7171, 0.6508], ["Al", 0.1506, 0.6368, 0.5274], ["Al", 0.9885, 0.9438, 0.6369], ["Al", 0.9214, 0.4287, 0.5383], ["Al", 0.7431, 0.4023, 0.6799], ["O", 0.2531, 0.5882, 0.566], ["O", 0.8992, 0.6871, 0.7172], ["Al", 0.2982, 0.168, 0.7462], ["Al", 0.1627, 0.1908, 0.9331], ["O", 0.5796, 0.6925, 0.5665], ["O", 0.8048, 0.2659, 0.686], ["Mg", 0.4626, 0.3918, 0.8386], ["Al", 0.853, 0.5106, 0.8866], ["O", 0.2641, 0.0753, 0.9295], ["O", 0.5925, 0.1171, 0.895], ["Al", 0.0491, 0.182, 0.6932], ["Al", 0.2982, 0.5556, 0.8233], ["O", 0.1844, 0.1339, 0.7137], ["Al", 0.6998, 0.679, 0.915], ["O", 0.7808, 0.9479, 0.8702], ["Al", 0.902, 0.3908, 0.7996], ["O", 0.1448, 0.548, 0.815], ["Al", 0.2359, 0.0436, 0.8199], ["O", 0.7042, 0.7674, 0.8111], ["Al", 0.7961, 0.1922, 0.7338], ["Al", 0.5895, 0.8279, 0.5466], ["O", 0.0008, 0.2731, 0.8128], ["O", 0.7129, 0.8152, 0.676], ["Al", 0.1218, 0.4455, 0.5771], ["O", 0.5302, 0.0797, 0.5835], ["O", 0.3071, 0.9355, 0.788], ["Mg", 0.201, 0.7872, 0.7736], ["O", 0.9639, 0.1709, 0.7389], ["O", 0.454, 0.4999, 0.5288], ["O", 0.0365, 0.0394, 0.6744], ["Mg", 0.9382, 0.172, 0.5621], ["O", 0.4378, 0.5388, 0.7292], ["O", 0.0576, 0.0264, 0.8096], ["O", 0.8726, 0.5559, 0.5629], ["O", 0.6136, 0.6092, 0.4827], ["O", 0.0702, 0.7848, 0.8149], ["O", 0.5979, 0.3209, 0.6034], ["Al", 0.8407, 0.7473, 0.67], ["O", 0.7114, 0.1372, 0.617], ["Al", 0.676, 0.3342, 0.557], ["Al", 0.3549, 0.425, 0.7471], ["O", 0.4864, 0.2252, 0.6624], ["O", 0.1442, 0.1223, 0.4597], ["O", 0.3475, 0.4324, 0.8], ["O", 0.8981, 0.4142, 0.4842], ["O", 0.8274, 0.4292, 0.6351], ["Mg", 0.6044, 0.727, 0.6282], ["O", 0.4219, 0.4481, 0.9481], ["O", 0.983, 0.8768, 0.8915], ["Al", 0.6673, 0.9516, 0.6927], ["O", 0.2414, 0.8557, 0.9459], ["Al", 0.277, 0.9446, 0.9036], ["Al", 0.616, 0.8012, 0.7706], ["Al", 0.5842, 0.5759, 0.5345], ["O", 0.6071, 0.289, 0.512], ["O", 0.1338, 0.6287, 0.4729], ["O", 0.9522, 0.62, 0.8715], ["O", 0.0321, 0.9803, 0.5105], ["O", 0.2539, 0.5928, 0.9462], ["Al", 0.674, 0.8675, 0.8499], ["Al", 0.0541, 0.9106, 0.8447], ["Al", 0.2317, 0.0135, 0.6188], ["O", 0.7769, 0.0342, 0.9373], ["O", 0.9096, 0.8141, 0.5522], ["O", 0.6218, 0.1044, 0.9916], ["Al", 0.5672, 0.1768, 0.6225], ["O", 0.248, 0.3724, 0.5703], ["O", 0.6366, 0.8947, 0.5929], ["O", 0.6378, 0.5581, 0.6333], ["Al", 0.0379, 0.7577, 0.7121], ["O", 0.1278, 0.5112, 0.6264], ["O", 0.4623, 0.2071, 0.9566], ["Al", 0.5955, 0.5169, 0.7316], ["Al", 0.3864, 0.5726, 0.9208], ["O", 0.6792, 0.4829, 0.5588], ["O", 0.2458, 0.3111, 0.9482], ["O", 0.1018, 0.9458, 0.602], ["O", 0.8265, 0.7556, 0.9204], ["O", 0.4585, 0.8884, 0.5346], ["Al", 0.0489, 0.1579, 0.7853], ["O", 0.2098, 0.1667, 0.7896], ["O", 0.1435, 0.7082, 0.8856], ["O", 0.7165, 0.5734, 0.8769], ["Al", 0.7625, 0.5396, 0.6029], ["Al", 0.4904, 0.1648, 0.8574], ["Al", 0.8708, 0.5597, 0.7452], ["Al", 0.3373, 0.8113, 0.6663], ["Al", 0.9449, 0.3309, 0.632], ["O", 0.8671, 0.8769, 0.4659], ["O", 0.3837, 0.5459, 0.8678], ["Al", 0.0738, 0.6567, 0.8425], ["O", 0.5592, 0.2553, 0.8226], ["O", 0.3697, 0.1997, 0.5468], ["O", 0.6304, 0.2096, 0.7406], ["O", 0.2069, 0.7793, 0.5237], ["Al", 0.1196, 0.5237, 0.7598], ["O", 0.3536, 0.8564, 0.4624], ["O", 0.0628, 0.2246, 0.8976], ["O", 0.3756, 0.7995, 0.7196], ["O", 0.9789, 0.8125, 0.6645], ["Al", 0.8172, 0.1245, 0.6538], ["O", 0.0722, 0.6942, 0.5781], ["Al", 0.1839, 0.7197, 0.9365], ["Al", 0.9526, 0.2591, 0.8656], ["O", 0.7754, 0.0592, 0.7028], ["O", 0.0497, 0.3177, 0.6713], ["Al", 0.432, 0.9238, 0.7468], ["O", 0.8548, 0.4851, 0.939], ["O", 0.6567, 0.6351, 0.9649], ["Al", 0.6447, 0.304, 0.7835], ["O", 0.3899, 0.2827, 0.7359], ["O", 0.3936, 0.324, 0.4712], ["Mg", 0.6952, 0.5944, 0.8169], ["Al", 0.1826, 0.6437, 0.6115], ["Al", 0.3585, 0.4787, 0.57], ["Mg", 0.173, 0.4242, 0.673], ["O", 0.3847, 0.8635, 0.8765], ["O", 0.1062, 0.1303, 0.9792], ["O", 0.1874, 0.9612, 0.862], ["O", 0.4146, 0.2818, 0.8794], ["O", 0.6029, 0.4504, 0.7825], ["Al", 0.7391, 0.0075, 0.5907], ["O", 0.8939, 0.899, 0.9762], ["O", 0.4733, 0.8144, 0.7878], ["O", 0.2606, 0.9454, 0.6679], ["Al", 0.4295, 0.9227, 0.8285], ["O", 0.1171, 0.6575, 0.738], ["O", 0.3798, 0.0704, 0.8414], ["O", 0.7947, 0.296, 0.7766], ["Al", 0.428, 0.6824, 0.7523], ["O", 0.8946, 0.3986, 0.856], ["O", 0.9849, 0.4606, 0.7548], ["O", 0.5668, 0.0166, 0.6614], ["O", 0.0675, 0.5028, 0.5309], ["O", 0.8473, 0.979, 0.6286], ["Al", 0.9737, 0.7291, 0.9083], ["O", 0.1134, 0.875, 0.7314], ["O", 0.831, 0.6748, 0.6226], ["O", 0.4131, 0.0723, 0.7346], ["Al", 0.9216, 0.6887, 0.5785], ["Al", 0.3877, 0.3097, 0.9301], ["O", 0.1125, 0.1837, 0.5447], ["O", 0.6151, 0.7871, 0.8918], ["Al", 0.3211, 0.8677, 0.5143], ["Al", 0.84, 0.9065, 0.5178], ["O", 0.2221, 0.1588, 0.6188], ["O", 0.5878, 0.6666, 0.7487], ["O", 0.2148, 0.4429, 0.7298], ["Al", 0.4857, 0.8289, 0.9139], ["O", 0.045, 0.7071, 0.9555], ["O", 0.7001, 0.8409, 0.5124], ["Al", 0.5441, 0.083, 0.9459], ["Mg", 0.0754, 0.8625, 0.5507], ["O", 0.8303, 0.1823, 0.8683], ["Al", 0.1555, 0.9874, 0.7019], ["Al", 0.1457, 0.0766, 0.51], ["O", 0.411, 0.4753, 0.619], ["Al", 0.4664, 0.2347, 0.5058], ["O", 0.4832, 0.0877, 0.4971]]}, "definitions": "The barrier for holes is the channel's valence edge less the insulator's, and that for electrons is the insulator's conduction edge less the channel's. By our own rule, the glass's valence edge passes over one filled level for every 20 anions, which in oxides usually puts it 0.2 to 0.7 eV under the highest, and with nitrogen can put it further. Its conduction edge passes over up to as many empty levels that are spread over fewer than ten atoms.", "run_times": ["r²SCAN and HSE06 on the channel's crystal in our DFT code (8 atoms): 28 s on 16 vCPUs (AMD EPYC).", "melt, quench and vibrations of the glass with PET-MAD, 6 runs (125 atoms): 3,907 to 4,171 s each on 4 vCPUs (AMD EPYC).", "r²SCAN relaxation of the glass in our DFT code, 6 runs (125 atoms): 93 to 195 s each on 16 vCPUs (AMD EPYC).", "levels of the glass in our DFT code, once with HSE06 and twice with dielectric-dependent PBE0, 6 runs (125 atoms): 194 to 330 s each on 16 vCPUs (AMD EPYC).", "melt and quench of the insulator on the channel with PET-MAD, 10 runs (274 atoms): 1,284 to 1,619 s each on 16 vCPUs (AMD EPYC).", "r²SCAN relaxation of the stack in our DFT code, 10 runs (274 atoms): 150 to 341 s each on 16 vCPUs (AMD EPYC, Intel Xeon)."]}